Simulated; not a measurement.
{"formula": "SrF2", "space_group": "Fm-3m", "property": "relaxed structure and ground state", "method": {"name": "MS2", "program": "VASP 6.6.1", "in_general": "The crystal is relaxed with density functional theory in VASP, a plane-wave PAW code, using MS2, a meta-GGA functional, with spin. DFT starts from a learned potential's guess (PET-MAD or PET-OMat) where that lies near the starting structure, and from the starting structure too where the guess goes far. A few collinear magnetic orders are tried wherever a moment survives, and the relaxation keeps the starting symmetry unless such an order lowers it. All this is at 0 K, for perfectly ordered crystals, without zero-point energy, spin–orbit coupling, a Hubbard U or long-range dispersion forces. VASP gives the energies, forces and stresses, and our own optimiser moves the atoms and the cell, with the stress corrected for the finite cutoff. In our tests, runs on one structure settled in states up to 0.17 eV per atom apart, and volumes were up to 8% too small."}, "values": {"volume_Å3_per_atom": 16.18, "density_g_per_cm3": 4.3, "formation_energy_eV_per_atom": -3.917, "band_gap_eV": 7.18, "least_direct_gap_eV": 7.28, "magnetic_order": "none"}, "structure": {"cell": {"a": 5.79}, "sites": [["Sr", "4a", 0, 0, 0], ["F", "8c", 0.25, 0.25, 0.25]], "relaxed_in": "MS2", "starting_structure": "a measured one from the Crystallography Open Database", "before_relaxation": {"space_group": "Fm-3m", "cell": {"a": 5.8}, "sites": [["Sr", "4a", 0, 0, 0], ["F", "8c", 0.25, 0.25, 0.25]]}}, "measured": ["Measured at an unlisted temperature: a = 5.800 Å (Wyckoff, Crystal Structures, volume 1, 1963; COD 9009043). The relaxed volume is 0.5% smaller."], "notes_on_the_results": {"notes": ["Relaxed SrF₂: space group Fm-3m, 3 atoms in the primitive cell, 16.18 Å³ per atom, 4.30 g/cm³", "Neighbours: Sr has 8 F at 2.51 Å [SrF₈ cube]. F has 4 Sr at 2.51 Å.", "Formation energy: −3.917 eV per atom, from fcc Sr (space group Fm-3m) and F₂ molecules.", "Magnetism: no moments survive from a start with parallel spins.", "Band gap (MS2): 7.18 eV, indirect, from X to Γ. The least direct gap is 7.28 eV, at Γ."]}, "run_times": {"this_calculation": ["VASP, MS2 single point, 2 runs (3 atoms): 22 s (432 k-points) and 25 s (5×5×5 k-mesh, spin-polarised, light settings) on 4 vCPUs (AMD EPYC).", "The learned potential PET-OMat, finite-difference Hessian to precondition DFT's relaxation (3 atoms): 11 s on 4 vCPUs (Intel Xeon).", "VASP, MS2 relaxation (3 atoms, 5×5×5 k-mesh, 3 steps): 47 s on 4 vCPUs (AMD EPYC).", "VASP, MS2 single point with band energies (3 atoms, 6×6×6 k-mesh, bands at 51 k-points): 51 s on 4 vCPUs (AMD EPYC).", "Together these used 10 vCPU-minutes."]}}